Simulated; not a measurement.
{"formula": "Ag4SF4", "space_group": "C2/m", "property": "Bader charges", "method": {"name": "r²SCAN, with Bader's analysis of the density", "program": "our DFT code", "known_error": "In our tests on over 100 crystals, our DFT code's and VASP's mean charges of an element differed by 0.01 e in the median, and by about 0.3 e at most, in perchlorates, where our DFT code's match a calculation with all the electrons."}, "notes": ["Sites are numbered by element in the order of the structure's list, and are given only where an element's atoms differ by 0.05 e or more.", "A Bader charge is not an oxidation state: in a salt it's usually smaller, and in an alloy it also counts how the atoms share the space.", "Our own script averages the atoms' charges, and gives any maximum of the density on a bond between two like atoms of a non-metal or metalloid to those atoms.", "Electrons between the atoms, as in an electride, count as an atom's unless the density has a maximum there."], "values": {"mean_charges_e": {"Ag": 0.84, "S": -0.44, "F": -0.73}, "charges_of_unlike_sites_e": {"Ag1": 0.86, "Ag2": 0.81}, "mean_basin_volumes_Å3": {"Ag": 16.8, "S": 17.7, "F": 14.1}}, "structure": {"cell": {"a": 11.716, "b": 3.418, "c": 8.351, "beta": 120.37}, "sites": [["Ag", "4i", 0.2067, 0, 0.2965], ["Ag", "4i", 0.4127, 0, 0.132], ["S", "2a", 0, 0, 0], ["F", "4i", 0.1878, 0, 0.8065], ["F", "4i", 0.3728, 0, 0.5825]], "relaxed_in": "r²SCAN", "starting_structure": "a calculated one from the Alexandria database"}, "ground_state": {"method": "r²SCAN", "program": "our DFT code", "energy_above_hull_meV_per_atom": 65, "magnetic_order": "none"}, "run_times": {"this_property": ["Our DFT code, r²SCAN single point with Bader charges (9 atoms, 735 k-points): 17 s on 16 vCPUs (Intel Xeon)."]}}